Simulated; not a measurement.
{"formula": "La6NiRhIn2", "space_group": "P-1", "property": "plasma frequency and Fermi velocity", "method": {"name": "r²SCAN", "program": "The DFT code and BoltzTraP2 26.3.1", "known_error": "In our tests on 28 metals, its plasma frequencies missed the measured ones by 13% in the median and were mostly too high, most of all in the magnets Fe and FeSn, at 1.7 and 2.6 times the measured."}, "notes": ["BoltzTraP2 interpolated the bands from 868 irreducible k-points. The sums over the Fermi surface are at 300 K, without spin–orbit coupling. The plasma frequency is Drude's, unscreened. All electrons are taken to have one mean free path λ, which isn't calculated. Correlations that make electrons heavier are left out."], "caution": "The crystal's structure or ground state is in some doubt; see the notes after the results.", "structure": {"cell": {"a": 7.538, "b": 7.685, "c": 7.7, "alpha": 120.98, "beta": 117.1, "gamma": 90.39}, "sites": [["La", "2i", 0.1781, 0.6858, 0.9205], ["La", "2i", 0.2564, 0.1777, 0.5091], ["La", "2i", 0.3087, 0.2521, 0.0768], ["Ni", "1a", 0, 0, 0], ["Rh", "1e", 0.5, 0.5, 0], ["In", "2i", 0.2545, 0.7451, 0.5112]], "relaxed_in": "r²SCAN", "starting_structure": "a calculated one from the Alexandria database"}, "values": {"plasma_frequency_eV": 2.25, "rms_fermi_velocity_1e5_m_per_s": 2.89, "resistivity_times_mean_free_path_1e-16_ohm_m2": 30.3, "lowest_plasma_frequency_eV": 1.86, "highest_plasma_frequency_eV": 2.56, "resistivity_times_mean_free_path_along_best_axis_1e-16_ohm_m2": 25.0, "resistivity_times_mean_free_path_along_worst_axis_1e-16_ohm_m2": 39.9}, "ground_state": {"method": "r²SCAN", "program": "dft", "energy_above_hull_meV_per_atom": 74, "magnetic_order": "none"}, "notes_on_the_results": {"notes": ["The plasma frequency is 2.56 eV at 8° from [1−10], 2.29 at 5° from [11−1] and 1.86 at 20° from the normal to the ab plane, with a root mean square of 2.25. On their own k-mesh, these sums have 0.75 states per eV and atom at the Fermi level.", "The resistivity times λ is 25.0 × 10⁻¹⁶ Ω m² at 5° from [1−10], 29.5 at 5° from [11−1] and 39.9 at 15° from the normal to the ab plane, with a harmonic mean of 30.3.", "The remaining notes are on the crystal's structure and ground state.", "The crystal's relaxation moved far from the starting structure."]}, "run_times": {"this_property": ["r²SCAN single point with band energies, 5 runs (10 atoms, 150 k-points): from 18 s (bands at 112 k-points) to 71 s (bands at 868 k-points) on 16 vCPUs, summing to 3.1 min.", "BoltzTraP2, band interpolation and Boltzmann transport, 3 runs (10 atoms, 9 bands): from 3 s (365 irreducible k-points) to 7 s (868 irreducible k-points) on 4 vCPUs (AMD EPYC), summing to 14 s.", "Together these used 51 vCPU-minutes."]}}